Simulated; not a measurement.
{"formula": "Mn2TiAl", "space_group": "P4/mmm", "property": "electric field gradients and quadrupole couplings", "method": {"name": "r²SCAN", "program": "dft", "known_error": "In our tests on 74 crystals, none a known magnet or with a U, 83 quadrupole couplings lay typically 10% from the measured ones, but small ones can be far off, and in four salts with nearly degenerate d orbitals Fe's Mössbauer splittings were mostly 1.6 to 3 times too large."}, "notes": ["The gradients are for atoms at rest. Vzz is the tensor's principal value of largest size. A coupling is the size of eQVzz/h, for the isotope's tabulated quadrupole moment Q (Stone, IAEA, INDC(NDS)-0833, 2021).", "The gradients are those of the magnetic state, whose order, uneven filling of the orbitals or slight distortion can give a site a gradient or an asymmetry that the structure's symmetry forbids. Where it makes a site's atoms differ, the largest is given. An NQR line leaves out the hyperfine field of that order, which would split it.", "The remaining notes are on the crystal's structure and ground state.", "r²SCAN can give a metal moments that are too large, or that the real one lacks, and can choose the wrong order.", "r²SCAN's large moments on Mn made several metals' volumes over 5% too large in our tests."], "caution": "Some of these results are doubtful; see the notes after them.", "structure": {"cell": {"a": 3.192, "c": 5.785}, "sites": [["Mn", "2g", 0, 0, 0.2486], ["Ti", "1c", 0.5, 0.5, 0], ["Al", "1d", 0.5, 0.5, 0.5]], "relaxed_in": "r²SCAN", "starting_structure": "a calculated one from the Open Quantum Materials Database"}, "values": {"sites": {"Mn": {"Vzz_1e21_V_per_m2": -1.16, "asymmetry": 0.0, "isotope": "55Mn", "quadrupole_coupling_size_MHz": 9.24, "highest_NQR_line_MHz": 2.77}, "Ti": {"Vzz_1e21_V_per_m2": 3.22, "asymmetry": 0.0, "isotope": "49Ti", "quadrupole_coupling_size_MHz": 19.2, "highest_NQR_line_MHz": 4.12}, "Al": {"Vzz_1e21_V_per_m2": -1.64, "asymmetry": 0.0, "Vzz_axis": "along c (towards a neighbouring Ti)", "isotope": "27Al", "quadrupole_coupling_size_MHz": 5.8, "highest_NQR_line_MHz": 1.74}}}, "ground_state": {"method": "r²SCAN", "program": "dft", "energy_above_hull_meV_per_atom": 17, "magnetic_order": "antiferromagnetic"}, "notes_on_the_results": {"notes": ["By Löwdin's projections, Al's p orbital along the axis of Vzz holds 1.01 electrons, and the two across it 0.88 each on average. These counts move charge from anions to cations, so they compare only between sites with like neighbours, and to about 0.03 electron. In our tests an imbalance of under 0.2 electron followed the gradient poorly.", "At Mn and Ti, a coarser mesh of k-points may change the gradient by up to a quarter, or by 0.04 × 10²¹ V/m² where it is small.", "The remaining notes are on the crystal's structure and ground state.", "The crystal lies 17 meV per atom above another structure of this formula, one from the Materials Project in space group Fm-3m.", "Against the structure on which the magnetic orders were first compared, the lowest one's relaxation strains the crystal by up to 3.1%."]}, "run_times": {"this_property": ["r²SCAN single point with electric field gradients, 2 runs (8 atoms, spin-polarised): 19 s (1,568 k-points) and 34 s (3,240 k-points) on 16 vCPUs (Intel Xeon).", "r²SCAN single point (8 atoms, 1,800 k-points, spin-polarised): 25 s on 16 vCPUs (Intel Xeon).", "Together these used 21 vCPU-minutes."]}}